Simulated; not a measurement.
{"formula": "FeBe12", "space_group": "I4/mmm", "property": "magnetic moments under pressure", "method": {"name": "r²SCAN, from cells of slightly less and more volume with the shape and atoms relaxed, at 0 K", "program": "dft", "known_error": "In our tests of r²SCAN on three strongly magnetic metals, the net moment's fall with pressure was within 12% of the measured one in two of them, but three times too small in YFe₂, and in 29 crystals whose d ln m/d ln V was 1 or more, another meta-GGA found no magnetic order in half, and typically differed by a factor of two in the rest."}, "notes": ["The remaining notes are on the crystal's structure and ground state.", "r²SCAN puts the magnetic metals Cr, Fe and Co too low in energy beside many of their compounds, so one that has been made can seem unstable, most of all where that element is among its competing phases.", "A non-collinear magnetic order, of which none was calculated, may be lower.", "r²SCAN can give a metal moments that are too large, or that the real one lacks, and can choose the wrong order."], "values": {"log_moment_slope_with_log_volume": 1.84, "hydrostatic_bulk_modulus_GPa": 119}, "structure": {"cell": {"a": 7.181, "c": 4.101}, "sites": [["Fe", "2a", 0, 0, 0], ["Be", "8f", 0.25, 0.25, 0.25], ["Be", "8i", 0.3457, 0, 0], ["Be", "8j", 0.2877, 0.5, 0]], "relaxed_in": "r²SCAN", "starting_structure": "a calculated one from the Materials Project"}, "ground_state": {"method": "r²SCAN", "program": "dft", "energy_above_hull_meV_per_atom": 45, "magnetic_order": "antiferromagnetic"}, "notes_on_the_results": {"notes": ["With 2% less and more volume (steps of 0.02 in ln V), and the shape and atoms relaxed, in the same magnetic order, the pressure changes by +2.46 and −2.31 GPa, which is a bulk modulus of 119 GPa. Each 1% of volume changes a by 0.33% and c by 0.34%.", "The integral of the spin density's size, which is 0.22 μB per atom, changes by −3.85% when squeezed and by +3.51% when stretched, so d ln m/d ln V is 1.84."]}, "run_times": {"this_property": ["r²SCAN relaxation in a fixed cell, 5 runs (52 atoms, 6×6×6 k-mesh, spin-polarised): from 27 s (2 steps) to 35 s (3 steps) on 16 vCPUs (AMD EPYC), summing to 2.6 min."]}}